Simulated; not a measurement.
{"formula": "SrCoGe", "space_group": "P4/nmm", "property": "magnetocrystalline anisotropy and orbital moments", "method": {"name": "r²SCAN with spin–orbit coupling, in the projected form, by second variation, summed by tetrahedra", "program": "dft", "known_error": "On 20 ferromagnetic metals in our tests, given their measured structures and orders, it had the measured easy direction for 16 and the anisotropy constant within a factor of two for 10, but another order can reverse its sign. r²SCAN has no unique form for spins that can tilt. On 60 random magnets with small cells, in the DFT code but with smearing, older PAW data and coarser k-meshes, the spin–orbit part in its multicollinear form, which we trust less, differed from the projected form's by a median of 21%, and had the other sign for 6. In the projected form, second variation came within 10% of self-consistent runs for 56 of the 58 of those that had both."}, "notes": ["In the calculated order, spins are opposed in half of the Co–Co pairs at 2.86 Å and in all at 4.05 Å. The real crystal's pattern can be another.", "The anisotropy is for 0 K, and includes the dipolar energy. We haven't tested the orbital moments against measurements.", "The remaining notes are on the crystal's structure and ground state.", "r²SCAN puts the magnetic metals Cr, Fe and Co too low in energy beside many of their compounds, so one that has been made can seem unstable, most of all where that element is among its competing phases.", "r²SCAN+rVV10 can give a metal moments that are too large, or that the real one lacks, and can choose the wrong order."], "caution": "The crystal's structure or ground state is in some doubt; see the notes after the results.", "structure": {"origin_choice": 2, "cell": {"a": 4.046, "c": 8.784}, "sites": [["Sr", "2c", 0.25, 0.25, 0.3], ["Co", "2a", 0.75, 0.25, 0], ["Ge", "2c", 0.25, 0.25, 0.86]], "relaxed_in": "r²SCAN+rVV10", "starting_structure": "a calculated one from the Alexandria database"}, "values": {"anisotropy_constant_MJ_per_m3": 0.18, "anisotropy_energy_meV_per_magnetic_atom": 0.083, "easy_axis": "[1 −1 0]", "hard_axis": "[110]", "direction_is_clear_of_the_k_point_error": true, "orbital_moments_μB": {"spins along [1 −1 0]": {"Co": 0.079}, "spins along c": {"Co": 0.065}}}, "ground_state": {"method": "r²SCAN+rVV10", "program": "dft", "energy_above_hull_meV_per_atom": 136, "magnetic_order": "antiferromagnetic"}, "notes_on_the_results": {"notes": ["Spin–orbit coupling is added to the collinear state by second variation. In r²SCAN the spin moments within atomic spheres are Co ±1.40 μB.", "The easiest direction is [1 −1 0]. Spins along c cost 0.083 meV per magnetic atom more, and along [110], the hardest, 0.161. The barrier between the first two is K = 0.185 MJ/m³, to within about 0.014 from the k-points and how they are summed. The order has less symmetry than the crystal, and these directions are for one of its domains.", "In meV per magnetic atom, the energy along c less that along [1 −1 0] is made of +0.088 from spin–orbit coupling in second variation with smearing, −0.013 from removing the smearing and +0.008 from the dipolar fields between the atoms (without a sample's shape). Half the change in each element's spin–orbit energy is Sr −0.017, Co +0.078, Ge +0.027. That splits what two elements cause together equally between them, and would add up to the first part if second order were exact.", "Orbital moments are means over a site's atoms, projected on orthogonalised (Löwdin) atomic orbitals, in second variation, and positive where parallel to the atom's spin.", "The dipolar part is summed over the spin density of the run without spin–orbit coupling. It leaves out each atom's field on itself, taking an atom to be all the points that lie nearest to it. With touching spheres as the atoms, it would be +0.007 meV per magnetic atom, in place of +0.008.", "In its projected form, r²SCAN sees the spin density only along the direction that is being tested, so a tilt of the spins away from that direction has no exchange field.", "The finest k-mesh has 1,960 points. The directions' energies are summed on it by tetrahedra, which have no smearing but converge more slowly with the k-mesh. The density, the spin and orbital moments and the elements' shares have a Gaussian smearing of 0.1 eV. The PAW data and the cutoff, of 561 eV, are the defaults of the DFT code.", "The remaining notes are on the crystal's structure and ground state.", "An estimate puts this formula's other structure higher. It rests on a stored DFT result in the DFT code's r²SCAN+rVV10.", "In its magnetic order, a distortion strains the crystal by up to 0.8%, which is averaged out in the structure that is given."]}, "run_times": {"this_property": ["r²SCAN single point (12 atoms, 245 k-points, spin-polarised): 89 s on 8 vCPUs (Intel Xeon).", "NumPy and SciPy, dipolar sum over the spin density: 9 s on 8 vCPUs (Intel Xeon).", "r²SCAN single point with force-theorem magnetic anisotropy, continued from the converged state (12 atoms, 245 k-points, 1,960-point k-mesh for the non-self-consistent bands, spin-polarised): 16 min on 8 vCPUs (Intel Xeon).", "Together these used 2.3 vCPU-hours."]}}